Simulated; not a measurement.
{"formula": "SrPdAs", "space_group": "P6_3/mmc", "property": "electron–phonon coupling and superconductivity", "method": {"name": "Harmonic phonons and their coupling to the electrons by linear response in r²SCAN, without spin–orbit coupling, and then the isotropic Eliashberg equations, with an assumed μ* of 0.13, the conventional value (arXiv:cond-mat/9604124), which we take at the phonons' root mean square energy", "program": "dft", "known_error": "In our tests on 39 superconductors it gave 0.3 to 5.5 times the measured transition temperature, and typically 1.3 times, on 20 its λ was typically 1.5 times the value inferred from experiment, and a few metals that hardly superconduct, or don't, got transitions of up to 12 K."}, "notes": ["The mesh of phonons stands for a supercell 13 Å wide. The electrons' smearing of 0.4 eV, with which the phonons were calculated, can hide a weak charge-density wave. For the sums over the Fermi surface, the phonons and their coupling were interpolated onto a much denser mesh.", "Our own script gets the gap at 0 K, which is Δ and not 2Δ, from the isotropic transition by Mitrović's fit, the coherence length from that gap, and the penetration depth from λ and the plasma energy, as means over directions for a crystal without defects."], "caution": "Some of these results are doubtful; see the notes after them.", "structure": {"cell": {"a": 4.284, "c": 8.954}, "sites": [["Sr", "2a", 0, 0, 0], ["Pd", "2c", "1/3", "2/3", 0.25], ["As", "2d", "1/3", "2/3", 0.75]], "relaxed_in": "r²SCAN", "starting_structure": "a calculated one from the Materials Project"}, "values": {"electron_phonon_coupling_lambda": 0.52, "lambda_by_the_element_that_moves": {"Sr": 0.15, "Pd": 0.21, "As": 0.16}, "three_lowest_branches_share_of_lambda_percent": 25, "most_strongly_coupled_share_of_the_zone_that_gives_half_of_lambda_percent": 32, "superconducting_temperature_K": 1.0, "superconducting_temperature_at_other_mu_star_K": {"0.10": 1.7, "0.16": 0.56}, "superconducting_temperature_anisotropic_K": 1.2, "superconducting_temperature_by_mcmillans_formula_K": 1.1, "superconducting_temperature_by_allen_and_dynes_formula_K": 1.2, "superconducting_gap_meV": 0.16, "gap_spread_percent": 53, "london_penetration_depth_nm": 52, "coherence_length_nm": 500, "sommerfeld_coefficient_with_phonon_enhancement_mJ_per_K2_per_mol_of_formula_units": 6.4, "states_of_both_spins_at_fermi_level_per_eV_per_atom": 0.6, "plasma_energy_eV": 4.7, "root_mean_square_fermi_speed_1e6_m_per_s": 0.57, "coupling_weighted_logarithmic_mean_phonon_energy_meV": 11, "coupling_weighted_root_mean_square_phonon_energy_meV": 13, "lambda_times_mean_square_phonon_energy_meV2": 87, "phonon_energy_below_which_half_of_lambda_lies_meV": 10, "highest_phonon_energy_meV": 28}, "ground_state": {"method": "r²SCAN", "program": "dft", "energy_above_hull_meV_per_atom": 0, "magnetic_order": "none"}, "notes_on_the_results": {"notes": ["The anisotropic transition temperature is from equations that let the gap vary over the Fermi surface, and follow the density of states away from the Fermi level. At a quarter of that temperature, the middle 90% of the states at the Fermi level have gaps of 0.13 to 0.22 meV, a spread of 53% of their mean.", "With an eighth of the points on the mesh for the Fermi surface, λ comes out within 1%, and the transition within 0.1 K. The full mesh's density of states is within 3% of the converged one. The phonons' own mesh wasn't refined. At q = (0.5, 0, 0) and q = (0.5, 0, 0.5) in the reciprocal axes of the cell that is given, where a distortion would double the primitive cell, the phonons are merely interpolated, so an instability there could be missed."]}, "run_times": {"this_property": ["r²SCAN single point, 2 runs (6 atoms): 4 s (81 k-points) and 12 s (864 k-points) on 4 vCPUs (AMD EPYC).", "r²SCAN relaxation (6 atoms, 405 k-points, 4 steps): 11 s on 4 vCPUs (AMD EPYC).", "r²SCAN DFPT electron–phonon coupling with its ground state, Boltzmann resistivity and Eliashberg equations (6 atoms, 486 k-points, 18-point q-mesh, 9,216-point fine k- and q-mesh): 7.2 min on 60 vCPUs (Intel Xeon).", "Together these used 7.2 vCPU-hours."]}}